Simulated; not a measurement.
{"formula": "KNiPaS3", "space_group": "Cmcm", "property": "elastic stiffness", "method": {"name": "r²SCAN, from the stresses under strains of about 1% with the atoms relaxed, at 0 K", "program": "dft", "known_error": "In our tests of r²SCAN on semiconductors and insulators without moments, the bulk modulus was typically 6% from the measured one (167 crystals), and the shear modulus 4%, mostly too high (57), but no tested crystal had Pa."}, "notes": ["The constants are the independent ones, in Voigt's notation, with x along a and y in the plane of a and b.", "The first three moduli are a polycrystal's, as Hill's means of Reuss's and Voigt's bounds, and they give the sound speeds and the Debye temperature. The hydrostatic bulk modulus is a single crystal's, in the limit of zero pressure. The minimum conductivity is Cahill's estimate of what vibrations alone would carry in the same solid fully disordered, at high temperature, and isn't the crystal's.", "An elastically stable crystal can still have unstable vibrations.", "The values leave out spin–orbit coupling.", "The remaining notes are on the crystal's structure and ground state.", "Few compounds of Pa have been made, so a missing competing phase is likelier than usual.", "With spin–orbit coupling a gap in r²SCAN is usually too narrow, so it needn't be nearer the real one than the gap without."], "caution": "Some of these results are doubtful; see the notes after them.", "structure": {"cell": {"a": 3.892, "b": 14.018, "c": 10.052}, "sites": [["K", "4c", 0, 0.2583, 0.25], ["Ni", "4c", 0, 0.5276, 0.25], ["Pa", "4a", 0, 0, 0], ["S", "4c", 0, 0.9385, 0.25], ["S", "8f", 0, 0.3773, 0.5693]], "relaxed_in": "r²SCAN", "starting_structure": "a calculated one from the Alexandria database"}, "values": {"bulk_modulus_GPa": 42.3, "shear_modulus_GPa": 23.7, "young_modulus_GPa": 59.9, "poisson_ratio": 0.26, "elastically_stable": true, "elastic_constants_GPa": {"C11": 118, "C12": 22.4, "C13": 10.9, "C22": 43.7, "C23": 22.5, "C33": 152, "C44": 7.4, "C55": 32.2, "C66": 22.4}, "density_g_per_cm3": 5.15, "hydrostatic_bulk_modulus_GPa": 37.3, "bulk_modulus_bounds_GPa": [37.3, 47.2], "shear_modulus_bounds_GPa": [17.8, 29.6], "universal_anisotropy_index": 3.6, "bulk_over_shear_modulus": 1.78, "young_moduli_along_x_y_z_GPa": [106, 36.7, 140], "linear_compressibilities_along_x_y_z_per_TPa": [4.6, 18.7, 3.48], "longitudinal_sound_speed_km_per_s": 3.79, "transverse_sound_speed_km_per_s": 2.15, "mean_sound_speed_km_per_s": 2.39, "debye_temperature_K": 250, "minimum_lattice_thermal_conductivity_W_per_m_K": 0.56}, "ground_state": {"method": "r²SCAN", "program": "dft", "energy_above_hull_meV_per_atom": 0, "magnetic_order": "none"}, "notes_on_the_results": {"notes": ["The crystal is so anisotropic that its polycrystal's shear modulus, and what follows from that, is only a rough guide.", "The remaining notes are on the crystal's structure and ground state.", "At its size, the gap in r²SCAN is typically 20 to 40% too narrow, by our tests, and can be under half the real one."]}, "run_times": {"this_property": ["r²SCAN relaxation in a fixed cell for the elastic constants, 7 runs (12 atoms, 180 k-points): from 7 s (1 step) to 35 s (4 steps) on 16 vCPUs, summing to 2.8 min.", "r²SCAN single point for the elastic constants (12 atoms, 180 k-points): 28 s on 4 vCPUs (Intel Xeon).", "Together these used 46 vCPU-minutes."]}}